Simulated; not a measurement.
{"formula": "Ni15Al4Ge", "space_group": "P4/mmm", "property": "relaxed structure and formation energy", "method": {"name": "r²SCAN", "program": "dft", "known_error": "On magnetic metals in our tests, it missed measured formation enthalpies by 0.08 eV per atom and volumes by 2% on average. Its competing phases and elements may have used any of our builds. Put on one zero, their energies agreed within 0.13 meV per atom in nine of ten, but about one magnetic run in fifty ended in another state."}, "notes": ["A learned potential took the relaxation's first steps, and DFT finished it. No distortion of lower symmetry was looked for, except any that an order of spins or orbitals brings, so the crystal may be unstable against one.", "The hull is built from a list of measured and predicted phases of these elements, in the same method. Most of those were relaxed by a learned potential and then loosely by DFT, which in a few left the potential's cell as it was.", "In our tests the cohesive energies of 22 transition metals missed by 0.4 eV per atom on average, and a compound carries its elements' errors in proportion.", "The states at the Fermi level are averaged over about 0.1 eV.", "A label such as Ni1 counts that element's sites, in the structure's order.", "The formation energy is relative to ferromagnetic fcc Ni, fcc Al and diamond Ge.", "Our list of phases has no other structure of this formula, so none was compared.", "The relaxed crystal is itself among the listed phases, one from the Materials Project."], "caution": "Some of these results are doubtful; see the notes after them.", "structure": {"cell": {"a": 3.526, "c": 17.654}, "sites": [["Ni", "1a", 0, 0, 0], ["Ni", "2e", 0, 0.5, 0.5], ["Ni", "2g", 0, 0, 0.1998], ["Ni", "2g", 0, 0, 0.4001], ["Ni", "4i", 0, 0.5, 0.1002], ["Ni", "4i", 0, 0.5, 0.3003], ["Al", "2h", 0.5, 0.5, 0.2008], ["Al", "2h", 0.5, 0.5, 0.4001], ["Ge", "1c", 0.5, 0.5, 0]], "relaxed_in": "r²SCAN", "before_relaxation": {"source": "a calculated one from the Materials Project", "space_group": "P4/mmm", "cell": {"a": 3.561, "c": 17.804}, "sites": [["Ni", "1a", 0, 0, 0], ["Ni", "2e", 0, 0.5, 0.5], ["Ni", "2g", 0, 0, 0.1999], ["Ni", "2g", 0, 0, 0.4], ["Ni", "4i", 0, 0.5, 0.1001], ["Ni", "4i", 0, 0.5, 0.3001], ["Al", "2h", 0.5, 0.5, 0.2002], ["Al", "2h", 0.5, 0.5, 0.3998], ["Ge", "1c", 0.5, 0.5, 0]]}}, "values": {"formation_energy_eV_per_atom": -0.388, "energy_above_hull_meV_per_atom": 1, "cohesive_energy_eV_per_atom": 4.79, "band_gap_eV": 0.0, "states_at_fermi_level_per_eV_per_atom": 0.57, "unenhanced_sommerfeld_coefficient_mJ_per_K2_per_mol_of_atoms": 1.35, "density_g_per_cm3": 8.03, "volume_Å3_per_atom": 10.98, "magnetic_order": "ferromagnetic", "kind_of_order_is_decided_in_this_method": false, "net_moment_μB_per_formula_unit": 3.99, "dimensions_of_bonding": 3, "is_polar": false, "nearest_neighbours_Å": {"Ni–Al": 2.49, "Ni–Ge": 2.49, "Ni–Ni": 2.49}, "neighbours": {"Ni1": "4 Ge at 2.49 Å and 8 Ni at 2.50 Å [cuboctahedron]", "Ni2, Ni3, Ni4 and Ni6": "4 Al at 2.49 Å and 8 Ni at 2.49 to 2.50 Å [cuboctahedron]", "Ni5": "8 Ni (6 at 2.49 and 2 at 2.50 Å), 2 Ge at 2.50 Å and 2 Al at 2.50 Å [cuboctahedron]", "Al1 and Al2": "12 Ni at 2.49 to 2.50 Å [cuboctahedron]", "Ge": "12 Ni (4 at 2.49 and 8 at 2.50 Å) [cuboctahedron]"}, "shortest_distances_of_other_pairs_Å": {"Al–Al": 3.52, "Ge–Ge": 3.53, "Al–Ge": 3.54}, "lowest_mixture_of_other_formulas": [{"formula": "Ni3Al", "space_group": "Pm-3m", "share_of_atoms": 0.6, "formation_energy_eV_per_atom": -0.424, "structure_is_from": "the Materials Project"}, {"formula": "Ni6AlGe", "space_group": "P4/mmm", "share_of_atoms": 0.4, "formation_energy_eV_per_atom": -0.335, "structure_is_from": "the Materials Project"}], "energy_above_that_mixture_meV_per_atom": 1}, "notes_on_the_results": {"notes": ["The magnetic order is undecided, since the lowest states are too close to rank with confidence. DFT often gives a metal weak moments that the real one lacks, so this one's may not be real."]}, "run_times": {"relaxation_and_ground_state": ["The learned potential PET-OMat, first guess at the structure, which DFT may not use (20 atoms): 10 s on 4 vCPUs (AMD EPYC).", "r²SCAN single point, 2 runs (20 atoms, spin-polarised): 41 s (50 k-points) and 2.2 min (1,014 k-points) on 4 vCPUs (Intel Xeon).", "r²SCAN relaxation (20 atoms, 256 k-points, spin-polarised, 5 steps): 20 s on 16 vCPUs (AMD EPYC).", "r²SCAN single point, 23 runs (20 atoms, light settings): from 17 s (144 k-points) to 2.3 min (144 k-points, spin-polarised) on 4 vCPUs (Intel Xeon), summing to 24 min.", "r²SCAN single point, 27 runs (spin-polarised): from 12 s (20 atoms, 196 k-points, light settings) to 4.2 min (40 atoms, 484 k-points) on 16 vCPUs, summing to 30 min.", "r²SCAN relaxation (20 atoms, 968 k-points, spin-polarised, 4 steps): 4.3 min on 16 vCPUs (Intel Xeon).", "r²SCAN single point with band energies (20 atoms, 968 k-points, bands at 130 k-points, spin-polarised): 1.7 min on 16 vCPUs (Intel Xeon).", "Together these used 12 vCPU-hours."]}}